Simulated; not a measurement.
{"formula": "Ca5Ta4O15", "space_group": "P-3m1", "property": "phonon spectrum", "method": {"name": "harmonic phonons by finite displacements in r²SCAN", "program": "Our DFT code for the forces and phonopy 4.13 for the interpolation, with our own scripts for the force constants and sums", "known_error": "In our tests of r²SCAN, 11 of 136 crystals with a measured structure had an imaginary mode, and in 7 crystals whose lowest mode was at 20i to 73i cm⁻¹, VASP's lay within 9 cm⁻¹ of it."}, "notes": ["The force constants are from frozen waves at 4 distinct wavevectors, on a superlattice that is at least 11 Å across.", "The LO–TO splitting is from Born charges and ε∞ found by perturbation theory in our DFT code with r²SCAN.", "The zone's boundary is listed only where a wave doubles the cell.", "The dispersion's lines are in the reciprocal axes of the conventional cell, and run from Γ up to the wave that doubles the primitive cell. A point with * is interpolated, which is least sure for the lowest branches, and can make a real mode imaginary. At ζ = 0 the longitudinal modes have their shift for that direction.", "A negative frequency is an imaginary one.", "The values leave out spin–orbit coupling.", "The remaining notes are on the crystal's structure and ground state.", "In a wide-gap oxide of Ti, V, Nb, Ta, Mo or W, the gap in r²SCAN is typically 0 to 15% below the measured edge of absorption, by our tests.", "With spin–orbit coupling a gap in r²SCAN is usually too narrow, so it needn't be nearer the real one than the gap without."], "caution": "Some of these results are doubtful; see the notes after them.", "values": {"has_imaginary_modes": true, "most_imaginary_frequency_cm-1": -204, "most_imaginary_at": "A", "highest_frequency_cm-1": 943, "optical_frequencies_at_gamma_cm-1": [-187, -184, -159, -159, -83, -83, -71, -56, -56, 21, 21, 63, 63, 77, 77, 77, 109, 120, 120, 131, 145, 145, 145, 167, 180, 194, 195, 195, 201, 201, 221, 227, 232, 232, 249, 257, 257, 263, 263, 274, 274, 297, 304, 304, 377, 377, 394, 394, 430, 430, 431, 431, 449, 480, 621, 621, 638, 638, 652, 652, 678, 689, 689, 694, 694, 846, 888, 910, 943], "frequencies_at_zone_boundary_cm-1": {"A": [-204, -155, -155, -142, -122, -86, -86, -79, -79, -30, -30, 17, 17, 67, 75, 75, 82, 87, 87, 102, 113, 113, 123, 159, 160, 160, 161, 178, 184, 184, 189, 208, 208, 229, 229, 238, 239, 250, 250, 258, 258, 268, 268, 269, 339, 339, 348, 348, 396, 404, 404, 429, 429, 431, 432, 480, 482, 620, 620, 640, 640, 651, 651, 689, 689, 695, 695, 825, 855, 883, 911, 943], "L": [-167, -106, -77, -34, -21, 31, 34, 46, 76, 80, 82, 95, 98, 101, 110, 110, 112, 115, 117, 121, 144, 148, 150, 161, 172, 174, 182, 186, 194, 194, 202, 212, 213, 223, 241, 261, 262, 271, 273, 280, 291, 294, 299, 310, 330, 332, 347, 361, 365, 374, 381, 388, 410, 426, 443, 454, 454, 586, 601, 606, 631, 658, 660, 676, 692, 703, 788, 821, 876, 884, 897, 913], "M": [-167, -115, -86, -47, -18, 20, 49, 63, 75, 77, 81, 88, 97, 104, 110, 117, 119, 120, 121, 129, 144, 151, 152, 158, 160, 172, 178, 184, 188, 189, 193, 228, 229, 234, 237, 247, 253, 275, 275, 279, 282, 288, 311, 323, 337, 339, 348, 350, 357, 362, 384, 398, 409, 426, 441, 452, 456, 586, 603, 604, 635, 656, 666, 668, 694, 702, 788, 821, 877, 887, 894, 913]}, "dispersion_cm-1": {"(ζ, 0, 0)": {"ζ = 0": [-187, -184, -159, -159, -83, -71, -56, -56, -33, 0, 0, 0, 21, 63, 63, 75, 77, 77, 109, 120, 120, 128, 131, 145, 145, 166, 167, 180, 194, 195, 195, 201, 221, 223, 227, 232, 249, 257, 257, 263, 263, 273, 274, 297, 304, 304, 369, 377, 394, 394, 395, 430, 430, 431, 431, 449, 480, 621, 638, 638, 648, 652, 678, 684, 689, 689, 695, 831, 846, 888, 910, 943], "ζ = 1/4*": [-179, -149, -101, -96, -95, -36, -30, -27, 48, 59, 65, 75, 77, 83, 95, 97, 102, 113, 114, 121, 125, 138, 143, 150, 162, 165, 176, 181, 183, 194, 196, 207, 225, 236, 237, 245, 247, 257, 258, 270, 273, 280, 287, 298, 305, 312, 365, 368, 376, 380, 392, 418, 425, 429, 440, 443, 471, 601, 615, 625, 634, 653, 671, 679, 692, 700, 745, 830, 856, 884, 906, 935], "ζ = 1/2": [-167, -115, -86, -47, -18, 20, 49, 63, 75, 77, 81, 88, 97, 104, 110, 117, 119, 120, 121, 129, 144, 151, 152, 158, 160, 172, 178, 184, 188, 189, 193, 228, 229, 234, 237, 247, 253, 275, 275, 279, 282, 288, 311, 323, 337, 339, 348, 350, 357, 362, 384, 398, 409, 426, 441, 452, 456, 586, 603, 604, 635, 656, 666, 668, 694, 702, 788, 821, 877, 887, 894, 913]}, "(ζ, ζ, 0)": {"ζ = 0": [-187, -184, -159, -159, -83, -71, -56, -56, -33, 0, 0, 0, 21, 63, 63, 75, 77, 77, 109, 120, 120, 128, 131, 145, 145, 166, 167, 180, 194, 195, 195, 201, 221, 223, 227, 232, 249, 257, 257, 263, 263, 273, 274, 297, 304, 304, 369, 377, 394, 394, 395, 430, 430, 431, 431, 449, 480, 621, 638, 638, 648, 652, 678, 684, 689, 689, 695, 831, 846, 888, 910, 943], "ζ = 1/3*": [-114, -87, -87, -37, -37, -22, 49, 56, 86, 86, 96, 96, 110, 115, 115, 118, 119, 119, 129, 134, 134, 151, 160, 161, 162, 162, 170, 170, 184, 202, 202, 228, 236, 236, 254, 254, 270, 270, 283, 289, 289, 303, 312, 312, 315, 326, 349, 349, 359, 359, 363, 402, 402, 429, 448, 448, 449, 594, 594, 626, 640, 640, 670, 671, 687, 687, 809, 809, 883, 886, 896, 896], "ζ = 1/2": [-167, -115, -86, -47, -18, 20, 49, 63, 75, 77, 81, 88, 97, 104, 110, 117, 119, 120, 121, 129, 144, 151, 152, 158, 160, 172, 178, 184, 188, 189, 193, 228, 229, 234, 237, 247, 253, 275, 275, 279, 282, 288, 311, 323, 337, 339, 348, 350, 357, 362, 384, 398, 409, 426, 441, 452, 456, 586, 603, 604, 635, 656, 666, 668, 694, 702, 788, 821, 877, 887, 894, 913]}, "(0, 0, ζ)": {"ζ = 0": [-187, -184, -159, -159, -83, -83, -71, -56, -56, 0, 0, 0, 21, 21, 63, 63, 77, 77, 82, 109, 120, 120, 131, 145, 145, 150, 167, 180, 194, 195, 195, 201, 201, 221, 232, 232, 249, 257, 257, 263, 263, 268, 274, 274, 304, 304, 377, 377, 394, 394, 396, 430, 431, 431, 434, 480, 482, 621, 621, 638, 638, 652, 652, 689, 689, 695, 695, 830, 846, 888, 910, 943], "ζ = 1/4*": [-200, -164, -157, -157, -94, -84, -84, -70, -70, -23, -23, 20, 20, 41, 72, 72, 81, 81, 82, 116, 116, 116, 119, 152, 152, 154, 165, 179, 190, 190, 191, 206, 206, 228, 230, 230, 246, 256, 256, 258, 258, 269, 269, 269, 319, 319, 365, 365, 396, 400, 400, 430, 430, 430, 433, 480, 482, 620, 620, 639, 639, 651, 651, 689, 689, 695, 695, 827, 850, 886, 911, 943], "ζ = 1/2": [-204, -155, -155, -142, -122, -86, -86, -79, -79, -30, -30, 17, 17, 67, 75, 75, 82, 87, 87, 102, 113, 113, 123, 159, 160, 160, 161, 178, 184, 184, 189, 208, 208, 229, 229, 238, 239, 250, 250, 258, 258, 268, 268, 269, 339, 339, 348, 348, 396, 404, 404, 429, 429, 431, 432, 480, 482, 620, 620, 640, 640, 651, 651, 689, 689, 695, 695, 825, 855, 883, 911, 943]}}, "density_of_states": {"bin_width_cm-1": 50, "percent_of_modes": [3, 9, 11, 10, 8, 10, 6, 6, 6, 2, 0, 1, 5, 6, 1, 1, 2, 3, 2], "percent_imaginary": 8.3}, "mean_frequency_cm-1": null, "zero_point_energy_meV_per_atom": null, "vibrational_entropy_J_per_K_mol_atoms": null, "isochoric_heat_capacity_J_per_K_mol_atoms": null}, "structure": {"cell": {"a": 5.575, "c": 11.34}, "sites": [["Ca", "1a", 0, 0, 0], ["Ca", "2d", "1/3", "2/3", 0.2385], ["Ca", "2d", "1/3", "2/3", 0.5463], ["Ta", "2c", 0, 0, 0.319], ["Ta", "2d", "1/3", "2/3", 0.8951], ["O", "3e", 0.5, 0, 0], ["O", "6i", 0.1625, 0.8375, 0.8058], ["O", "6i", 0.1723, 0.8277, 0.3941]], "relaxed_in": "r²SCAN", "starting_structure": "a calculated one from the Materials Project"}, "ground_state": {"method": "r²SCAN", "program": "our DFT code", "energy_above_hull_meV_per_atom": 90, "magnetic_order": "none"}, "notes_on_the_results": {"notes": ["There are imaginary modes at 4 of the 4 wavevectors that were calculated. The lowest calculated mode is 204i cm⁻¹ at A. It has 100% of its kinetic energy on O, and moves the atoms mostly perpendicular to c. O moves furthest. So the crystal would distort at 0 K, unless zero-point motion prevents it. Heat can make such a structure stable, which harmonic phonons can't show.", "The optical frequencies at Γ are without the shift of the longitudinal modes, which takes none above the highest.", "The sums over the modes don't count as values, since they need every mode to be real. With every imaginary mode, which is 8.3% of all, taken as a real one of the same size, the sums over the zone give a mean frequency of 321 cm⁻¹, a zero-point energy of 59.6 meV per atom, and at 298 K an entropy of 25.3 and a heat capacity of 19.8 J/(K·mol of atoms). The lowest gap in the spectrum runs from 482 to 586 cm⁻¹.", "The remaining notes are on the crystal's structure and ground state.", "Another structure of this formula, one built by analogy with a form of Sr₅Ta₄O₁₅, in space group P-3c1, lies 88 meV per atom below the crystal."]}, "run_times": {"this_property": ["Our DFT code, r²SCAN single point, 23 runs (24 atoms, 32 k-points): 12 to 23 s each on 4 vCPUs (AMD EPYC), summing to 6.9 min.", "Our DFT code, r²SCAN single point, 55 runs (48 atoms, 16 k-points): 9 to 22 s each on 16 vCPUs (AMD EPYC), summing to 14 min.", "Our DFT code, r²SCAN DFPT permittivity and Born charges with their ground state (24 atoms, 36 k-points, further k-points of its own for the field's response): 19 s on 16 vCPUs (AMD EPYC).", "phonopy, phonon spectrum and thermal properties from given force constants (24 atoms): 7 s on 4 vCPUs (AMD EPYC).", "phonopy, phonon density of states from given force constants (24 atoms): 3 s on 4 vCPUs (AMD EPYC).", "phonopy, phonon dispersion from given force constants (24 atoms): 2 s on 4 vCPUs (AMD EPYC).", "Together these used 4.3 vCPU-hours."]}}